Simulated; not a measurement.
{"formula": "KCuUSe3", "space_group": "Cmcm", "property": "magnetic ordering temperature, exchange couplings and magnons", "method": {"name": "r²SCAN+rVV10 fit to collinear orders' energies, with a classical Monte Carlo", "program": "The DFT code and UppASD 6.0.2", "known_error": "Our tests had too few crystals with such spins to give its error."}, "notes": ["These values belong to the calculated collinear order, which may well not be the real one, and another order would have others.", "The couplings are from the energies of collinear orders, with the relaxed crystal held. 12 runs were made, in cells of up to 24 atoms. The k-meshes have 32 to 81 points.", "The Curie–Weiss temperature is much rougher than an ordering temperature, and can have the wrong sign where couplings compete.", "With the same couplings, quantum spins S would have mean-field and Curie–Weiss temperatures (S + 1)/S times as large as these classical ones.", "The remaining notes are on the crystal's structure and ground state.", "A partly filled 5f shell has several states in r²SCAN, and a calculation can end in one that is up to 0.1 eV per atom above the lowest, with another gap and another ranking of the magnetic orders.", "The ground state's moments on uranium are the spins alone, without the orbital moments that spin–orbit coupling brings. The real moments on uranium, and their order, may be quite different, or they may vanish.", "r²SCAN puts the filled 5f levels of uranium too high and the empty ones too low, so the real gap may be much wider than r²SCAN's.", "r²SCAN+rVV10 can choose the wrong magnetic order, or give one to a crystal that really has none."], "caution": "Some of these results are doubtful; see the notes after them.", "values": {"curie_temperature_K": null}, "structure": {"cell": {"a": 4.09, "b": 14.267, "c": 10.7}, "sites": [["K", "4c", 0, 0.2547, 0.25], ["Cu", "4c", 0, 0.534, 0.25], ["U", "4a", 0, 0, 0], ["Se", "4c", 0, 0.9345, 0.25], ["Se", "8f", 0, 0.3694, 0.5645]], "relaxed_in": "r²SCAN+rVV10", "starting_structure": "a calculated one from the Materials Project"}, "ground_state": {"method": "r²SCAN+rVV10", "program": "dft", "energy_above_hull_meV_per_atom": 0, "magnetic_order": "ferromagnetic", "kind_of_order_is_decided_in_this_method": false}, "notes_on_the_results": {"notes": ["The fit is too poor for any of the figures below to be given as a value. Such a misfit comes from couplings of more than two spins, from orbitals that are filled differently in different orders, or from longer couplings than could be fitted.", "They are fitted to E = −Σ J e·e over pairs of unit vectors, so a positive J favours parallel spins. There are 4 couplings, out to 7.4 Å, which take in those of longer bonds. Of the couplings, 3 are too small to tell from none, and taken as none. The fit misses the energies by 10 meV per spin, where those energies span 36 meV per spin. The spins are U 2.0 μB, by the orders' net moments. Spin–orbit coupling is left out, and the functional describes the f moments of U badly, so what follows may be far from the truth.", "The chief couplings in meV, each with the first atom's number of such neighbours: U–U +7.27 (2 at 5.35 Å).", "All of one atom's couplings add up to: U +14.5 meV.", "In the model this order is stable against every small turn, so no spiral, canting or other order lies lower.", "In a classical Monte Carlo (UppASD) it orders at 1.8 K, against 56 K in mean field. Its couplings of over a twentieth of the strongest join the spins only into chains. The Monte Carlo's figure then rests on what little holds the order together, and on the shape of the sample that was simulated, so it isn't given as a value. Whether and where the real crystal orders would also depend on quantum fluctuations and on the anisotropy, which is left out. The Curie–Weiss temperature is +56 K.", "Magnons, by UppASD's linear spin-wave theory without anisotropy: their band is 29 meV wide, and some spins twist almost freely, at least in one direction, so no stiffness is given for the long waves.", "The remaining notes are on the crystal's structure and ground state.", "The magnetic order is undecided, since the lowest states are too close to rank with confidence."]}, "run_times": {"this_property": ["r²SCAN+rVV10 single point, 12 runs (spin-polarised): from 90 s (24 atoms, 36 k-points) to 12 min (24 atoms, 40 k-points) on 16 vCPUs (AMD EPYC), summing to 64 min.", "UppASD, classical Heisenberg Monte Carlo temperature scan with the model's ground state and spin waves (2 spins and 2 couplings per cell, supercells of some thousands of spins): 34 s on 16 vCPUs (Intel Xeon).", "Together these used 17 vCPU-hours."]}}